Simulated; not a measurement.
{"formula": "La2PtCuGe4", "space_group": "Amm2", "property": "relaxed structure and formation energy", "method": {"name": "r²SCAN", "program": "dft", "known_error": "On alloys and other crystals with few anions or none in our tests, it missed measured formation enthalpies by 0.05 eV per atom and volumes by 1.5% on average. Its competing phases and elements may have used any of our builds. Put on one zero, their energies agreed within 0.13 meV per atom in nine of ten, but about one magnetic run in fifty ended in another state."}, "notes": ["A learned potential took the relaxation's first steps, and DFT finished it. No distortion of lower symmetry was looked for, except any that an order of spins or orbitals brings, so the crystal may be unstable against one.", "The values with spin–orbit coupling rest on a further run, with no atom moved. All the others leave it out.", "The hull is built from a list of measured and predicted phases of these elements, in the same method. Most of those were relaxed by a learned potential and then loosely by DFT, which in a few left the potential's cell as it was.", "In our tests the cohesive energies of 22 transition metals missed by 0.4 eV per atom on average, and a compound carries its elements' errors in proportion.", "The states at the Fermi level are averaged over about 0.1 eV.", "A label such as La1 counts that element's sites, in the structure's order.", "The formation energy is relative to double hcp La, fcc Pt, fcc Cu and diamond Ge.", "Our list of phases has no other structure of this formula, so none was compared."], "structure": {"cell": {"a": 4.353, "b": 4.403, "c": 17.265}, "sites": [["La", "2a", 0, 0, 0], ["La", "2b", 0.5, 0, 0.215], ["Pt", "2a", 0, 0, 0.7917], ["Cu", "2b", 0.5, 0, 0.4338], ["Ge", "2a", 0, 0, 0.3623], ["Ge", "2a", 0, 0, 0.6484], ["Ge", "2b", 0.5, 0, 0.572], ["Ge", "2b", 0.5, 0, 0.8637]], "relaxed_in": "r²SCAN", "before_relaxation": {"source": "a calculated one from the Open Quantum Materials Database", "space_group": "Amm2", "cell": {"a": 4.39, "b": 4.411, "c": 17.315}, "sites": [["La", "2a", 0, 0, 0], ["La", "2b", 0.5, 0, 0.2146], ["Pt", "2a", 0, 0, 0.79], ["Cu", "2b", 0.5, 0, 0.4329], ["Ge", "2a", 0, 0, 0.3618], ["Ge", "2a", 0, 0, 0.6466], ["Ge", "2b", 0.5, 0, 0.5712], ["Ge", "2b", 0.5, 0, 0.8633]]}}, "values": {"formation_energy_eV_per_atom": -0.842, "energy_above_hull_meV_per_atom": 2, "cohesive_energy_eV_per_atom": 4.96, "band_gap_eV": 0.0, "states_at_fermi_level_per_eV_per_atom": 0.31, "unenhanced_sommerfeld_coefficient_mJ_per_K2_per_mol_of_atoms": 0.74, "density_g_per_cm3": 8.3, "volume_Å3_per_atom": 20.68, "magnetic_order": "none", "formation_energy_with_spin_orbit_eV_per_atom": -0.839, "band_gap_with_spin_orbit_eV": 0.0, "states_at_fermi_level_with_spin_orbit_per_eV_per_atom": 0.32, "dimensions_of_bonding": 3, "is_polar": true, "nearest_neighbours_Å": {"Cu–Ge": 2.39, "Pt–Ge": 2.47, "La–Ge": 3.21}, "neighbours": {"La1": "10 Ge at 3.21 to 3.38 Å and 4 Cu at 3.30 Å", "La2": "10 Ge at 3.30 to 3.38 Å and 4 Pt at 3.37 Å", "Pt": "5 Ge (1 at 2.47, 2 at 2.51 and 2 at 2.52 Å) and 4 La at 3.37 Å", "Cu": "5 Ge (1 at 2.39, 2 at 2.50 and 2 at 2.51 Å) and 4 La at 3.30 Å", "Ge1 and Ge4": "2 Cu at 2.50 to 2.51 Å, 2 Pt at 2.51 to 2.52 Å, 4 Ge at 3.10 Å and 4 La at 3.21 to 3.38 Å", "Ge2": "1 Pt at 2.47 Å, 2 Ge at 2.55 Å and 6 La (4 at 3.30 and 2 at 3.38 Å)", "Ge3": "1 Cu at 2.39 Å, 2 Ge at 2.55 Å and 6 La (2 at 3.31 and 4 at 3.34 Å)"}, "shortest_distances_of_other_pairs_Å": {"Pt–Cu": 3.95}, "lowest_mixture_of_other_formulas": [{"formula": "LaCuGe2", "space_group": "Cmcm", "share_of_atoms": 0.5, "formation_energy_eV_per_atom": -0.678, "structure_is_from": "the Materials Project"}, {"formula": "LaPtGe2", "space_group": "Cmcm", "share_of_atoms": 0.5, "formation_energy_eV_per_atom": -1.011, "structure_is_by_analogy": true}], "energy_above_that_mixture_meV_per_atom": 2}, "notes_on_the_results": {"notes": ["No lower state came from starting with parallel spins."]}, "run_times": {"relaxation_and_ground_state": ["The learned potential PET-MAD, first guess at the structure, which DFT may not use (8 atoms): 13 s on 4 vCPUs (AMD EPYC).", "r²SCAN single point, 5 runs (8 atoms): from 12 s (196 k-points, light settings) to 34 s (512 k-points) on 4 vCPUs (AMD EPYC), summing to 1.8 min.", "r²SCAN relaxation (8 atoms, 280 k-points, 6 steps): 16 s on 16 vCPUs (AMD EPYC).", "r²SCAN single point with band energies (8 atoms, 270 k-points, bands at 238 k-points): 14 s on 16 vCPUs (AMD EPYC).", "r²SCAN single point with density of states (8 atoms, 189 k-points, 1,512-point k-mesh for the density of states): 11 s on 16 vCPUs (AMD EPYC).", "r²SCAN+SOC single point with density of states (8 atoms, 189 k-points, 1,512-point k-mesh for the density of states): 46 s on 16 vCPUs (AMD EPYC).", "Together these used 31 vCPU-minutes."]}}